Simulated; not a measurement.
{"property": "binding energies and charge levels of a defect pair", "host": "SiGe, ordered as zinc blende (the real alloy is random)", "formula": "SiGe", "space_group": "F-43m", "defect": "P on a site of Ge next to an interstitial F", "symbol": "P_Ge–F_i", "method": "The defects' values and the gaps are calculated by DFT, and not measured. The main ones are the hybrid HSE06's, with r²SCAN's beside them where those were obtained. The program is the DFT code, a plane-wave PAW code, at 420 eV, with one mean-value k-point in each supercell. In every functional the cell is held at r²SCAN's lattice, and the host's sites and the distances between them are r²SCAN's. At each charge r²SCAN relaxed many starts in the small cell (sites, bonds made or broken, spins and random moves), and the best of those in the main cell. HSE06 then relaxed the best few at the charges that might be stable, with further starts where a carrier might settle on one atom. In the main cell the lowest states' energies add r²SCAN's change from that k-point to a 2×2×2 mesh. Charged cells have Kumagai and Oba's correction (Phys. Rev. B 89, 195205), by our own code, with the static permittivity. Band edges are the perfect crystal's in the same functional, a hybrid's from a coarse mesh plus r²SCAN's change to a fine one, and they aren't shifted to the measured gap. As a check of the size, r²SCAN's lowest structures were relaxed again in the large cell. There is no spin–orbit coupling, dispersion term or vibrational energy. Each run's spin is collinear and fixed. Open shells with no net spin were tried only on dangling bonds in a covalent crystal, or where some moments had turned over by themselves. Holes on separate anions were mostly tried only with parallel spins, so their net spin is undecided.", "known_error": "Against 60 measured levels of pairs, most of them in Si and none a deep one in an oxide, this method's HSE06 missed by 0.09 eV on average and by at most 0.42, so close levels or spins may be in the wrong order, and 14 of the 60 came out metastable or at or beyond a band's edge. Against 18 measured binding energies HSE06 missed by 0.21 eV on average and by at most 0.74, nearly always binding too strongly. Other functionals' values weren't checked against measurements. Levels in wide-gap oxides and nitrides are probably less sure, since they move with the share of exact exchange. The large cell moved about 95% of r²SCAN's levels and bindings by 0.09 eV or less, though it tends to move a layered host's further. Searching 61 defects again, with three times the random moves, found a lower state in HSE06 for 5 of them, by 0.2 to 0.5 eV, and at 7 of 183 stable charges.", "definitions": "The two parts are nearest neighbours of their kinds of site, and an interstitial lies beside its partner or on an atom beside it. A binding energy is the separate parts' energy less the pair's, so it's positive where they attract. At a fixed charge the parts share it in the cheapest way that their counted states allow, which may leave a hole (h⁺) or an electron (e⁻) to the crystal. At a given Fermi level each has its own stable charge, and electrons come and go at that level. A neutral defect is the lowest of its neutral state and its charged ones with their carriers given to the crystal, at the band's edge or self-trapped. Each charge has the lowest sites, shape and spin that were found for it, so a level may join states on unlike sites. Levels are thermodynamic. Stable charges, structures and unlabelled values are HSE06's. A level at or just beyond an edge is of a localised state, and may lie inside the real gap, above all where HSE06's is too narrow. Another functional's values are for the same charges, from its own valence band, and may lie outside its own gap. They're left out where no such state was obtained in it, or its lowest isn't counted. A state isn't counted if a carrier has over 30% of its weight spread on the far half of the atoms, so shallow, hydrogen-like levels are missing, and such a donor or acceptor shows as charged across the gap. Nor is one in which the host breaks down at an extreme charge, by joining its anions with more holes than the parts bring or by further atoms leaving their sites, though most that have a milder charge's shape do count, as do most pairs with v_O at +2. Such states weren't searched in full. A state's energy is its cell's less the perfect cell's, with its electrons exchanged at the valence band's top and no reservoir for its atoms. Its nearest atoms are in Å from its middle. An atom's moment is the spin in its share of the cell, which can be a neighbour's dangling bond's. A small v is a vacancy.", "notes_with_values_in_HSE06_unless_they_name_another_method": ["Some of these results are doubtful; see the notes after them."], "band_gap_eV": {"HSE06": 1.1, "r2SCAN": 0.77}, "binding_energies": {"at_fixed_charge": [{"reaction": "P_Ge(+1) + F_i(-1) → P_Ge–F_i(0)", "binding_eV": {"HSE06": 0.61, "r2SCAN": 0.6, "r2SCAN_in_the_large_cell": 0.59}}], "by_fermi_level_in_HSE06": [{"fermi_level": "the valence band's top", "reaction": "P_Ge(+1) + F_i(+1) + 2 e⁻ → P_Ge–F_i(0)", "binding_eV": {"HSE06": -0.13}}, {"fermi_level": "mid-gap", "reaction": "P_Ge(+1) + F_i(-1) → P_Ge–F_i(0)", "binding_eV": {"HSE06": 0.61}}, {"fermi_level": "the conduction band's bottom", "reaction": "P_Ge(+1) + F_i(-1) → P_Ge–F_i(0)", "binding_eV": {"HSE06": 0.61}}], "between_neutral_defects_in_HSE06": {"binding_eV": {"HSE06": 1.71}, "with_their_carriers_in_the_crystal": ["P_Ge(+1)", "F_i(-1)"]}}, "stable_charges_in_HSE06": [0], "charge_transition_levels": [], "levels_at_or_just_beyond_an_edge_in_HSE06": [{"transition": "(+2/0)", "above_valence_band_eV": {"HSE06": 0.0, "r2SCAN": -0.22, "r2SCAN_in_the_large_cell": -0.21}, "below_conduction_band_in_HSE06_eV": 1.09}], "parts_alone": {"P_Ge": {"stable_charges_in_HSE06": [1], "charge_transition_levels": []}, "F_i": {"stable_charges_in_HSE06": [1, -1], "charge_transition_levels": [{"transition": "(+1/-1)", "above_valence_band_eV": {"HSE06": 0.37, "r2SCAN": 0.14, "r2SCAN_in_the_large_cell": 0.15}, "below_conduction_band_in_HSE06_eV": 0.72}], "levels_of_metastable_charges_between": [{"transition": "(+1/0)", "above_valence_band_eV": {"HSE06": 0.83}, "below_conduction_band_in_HSE06_eV": 0.26}]}}, "states": [{"method": "HSE06, with r²SCAN's change to the finer mesh in its energy", "charge": 2, "stable_for_fermi_levels_eV": null, "net_spin_μB": 0, "structure": "One F lies between the sites, with 1 Si at 1.67 Å and 1 Ge at 2.03 Å. One P lies on a 4-fold site of Ge, with 4 Si at 2.31 to 2.37 Å and 1 F at 2.86 Å. Those two atoms are 2.86 Å apart. Of the host's other atoms, these have drawn apart: Si–Ge from 2.40 to 3.62 Å.", "energy_eV": {"HSE06": 2732.198}, "of_which_Kumagai_Oba_correction_eV": 0.379}, {"method": "HSE06, with r²SCAN's change to the finer mesh in its energy", "charge": 1, "stable_for_fermi_levels_eV": null, "net_spin_μB": 1, "structure": "One P lies between the sites, with 3 Si at 2.27 to 2.28 Å and 1 F at 2.32 Å. One F lies between the sites, with 1 Si at 1.63 Å. A 4-fold site of Ge is empty, 1.05 Å from the P and 1.27 Å from the F. Those two atoms are 2.32 Å apart. Its largest moments, in μB, are 0.48 on P.", "energy_eV": {"HSE06": 2732.771}, "of_which_Kumagai_Oba_correction_eV": 0.093}, {"method": "HSE06, with r²SCAN's change to the finer mesh in its energy", "charge": 0, "stable_for_fermi_levels_eV": [0.0, 1.1], "net_spin_μB": 0, "structure": "One F lies between the sites, with 1 Si at 1.76 Å. One P lies on a 4-fold site of Ge, with 4 Si at 2.33 to 2.69 Å. Those two atoms are 4.45 Å apart.", "energy_eV": {"HSE06": 2732.198}, "of_which_Kumagai_Oba_correction_eV": 0, "nearest_atoms": ["F -1.29 1.29 -1.29", "P 1.29 -1.29 1.29", "Si -0.27 0.27 -0.27", "Si 2.67 -2.67 0.01", "Si 0.01 -2.67 2.67", "Si 2.67 -0.01 2.67", "Si -2.83 0.02 -2.83", "Si -2.83 2.83 -0.02", "Si -0.02 2.83 -2.83", "Ge -1.46 1.46 1.45", "Ge -1.46 -1.45 -1.46", "Ge 1.45 1.46 -1.46", "Ge -4.22 1.43 -1.43", "Ge -1.43 4.22 -1.43", "Ge -1.43 1.43 -4.22"], "next_state_found": {"method": "HSE06, with r²SCAN's change to the finer mesh in its energy", "higher_by_eV": {"HSE06": 0.05}, "net_spin_μB": 0, "structure": "One P lies on a 4-fold site of Ge, with 4 Si at 2.32 to 2.40 Å and 1 F at 2.62 Å. One F lies between the sites, with 1 Si at 1.78 Å. Those two atoms are 2.62 Å apart."}}], "search": {"charges_tried": [-2, -1, 0, 1, 2, 3, 4], "r2SCAN_relaxations_in_the_small_cell": 392, "r2SCAN_relaxations_in_the_main_cell": 30, "HSE06_relaxations": 9}, "host_crystal": {"lattice": "relaxed in r²SCAN", "primitive_cell_Å": ["2.7725 -2.7725 0.0000", "-2.7725 0.0000 -2.7724", "2.7725 2.7725 0.0000"], "atoms_Å": ["Ge 2.7725 2.7725 0.0000", "Si 1.3863 -1.3863 -1.3862"], "static_permittivity_in_r2SCAN_xx_yy_zz": [13.0, 13.0, 13.0], "supercells": {"small": {"atoms": 64, "nearest_image_Å": 11.1}, "main": {"atoms": 216, "nearest_image_Å": 16.6, "matrix": [[3, 6, 3], [3, 0, 3], [3, 0, -3]], "k_point": [0.23, -0.23, -0.25]}, "large": {"atoms": 512, "nearest_image_Å": 22.2}}}, "notes_on_the_results": {"notes_with_values_in_HSE06_unless_they_name_another_method": ["P_Ge–F_i(+2) is metastable: in r²SCAN the same atoms are 0.12 eV lower as another defect, which isn't counted and wasn't itself searched. There: One Si lies 0.55 Å from a 4-fold site of Ge, with 1 F at 1.81 Å, 2 Si at 2.32 to 2.33 Å and 1 Ge at 2.36 Å. One F lies between the sites, with 2 Si at 1.73 to 1.81 Å. One Ge lies on a 4-fold site of Si, with 1 Si at 2.36 Å and 3 Ge at 2.45 Å. One P lies on a 4-fold site of Ge, with 4 Si at 2.31 to 2.38 Å and 1 F at 2.91 Å.", "F_i(+1) is metastable: in r²SCAN the same atoms are 0.20 eV lower as another defect, which isn't counted and wasn't itself searched. There: One Si lies 0.56 Å from a 4-fold site of Ge, with 1 F at 1.76 Å, 2 Si at 2.33 Å and 1 Ge at 2.37 Å. One F lies between the sites, with 2 Si at 1.75 to 1.76 Å. One Ge lies on a 4-fold site of Si, with 1 Si at 2.37 Å and 3 Ge at 2.43 to 2.45 Å.", "In r²SCAN, at some Fermi levels, the atoms of F_i are lower as another defect of charge +1, which isn't counted. There: One Si lies 0.56 Å from a 4-fold site of Ge, with 1 F at 1.76 Å, 2 Si at 2.33 Å and 1 Ge at 2.37 Å. One F lies between the sites, with 2 Si at 1.75 to 1.76 Å. One Ge lies on a 4-fold site of Si, with 1 Si at 2.37 Å and 3 Ge at 2.43 to 2.45 Å."]}, "run_times": ["search of many r²SCAN relaxations, four at a time, in the small cell, 11 runs (64 to 65 atoms): 646 to 2,453 s each on 16 vCPUs (AMD EPYC, Intel Xeon).", "r²SCAN relaxation, in the main cell, 31 runs: 5 to 13 s each on one H100.", "HSE06 band edges, in the primitive cell (2 atoms): 12 s on 32 vCPUs (AMD EPYC).", "r²SCAN band edges, in the primitive cell, 2 runs (2 atoms): 7 to 19 s each on 32 vCPUs (AMD EPYC).", "HSE06 relaxation, in the main cell, 10 runs: 10 to 40 s each on one H100.", "r²SCAN single point, in the main cell on 2×2×2 k-points, 16 runs: 7 to 14 s each on one H100.", "r²SCAN single point, in the main cell, 6 runs: 4 to 6 s each on one H100.", "r²SCAN relaxation, in the large cell, 3 runs: 13 to 19 s each on one H100."]}